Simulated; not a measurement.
{"formula": "LiSr4Ag3", "space_group": "Pmm2", "property": "Bader charges", "method": {"name": "r²SCAN, with Bader's analysis of the density", "program": "our DFT code", "known_error": "In our tests on over 100 crystals, our DFT code's and VASP's mean charges of an element differed by 0.01 e in the median, and by about 0.3 e at most, in perchlorates, where our DFT code's match a calculation with all the electrons."}, "notes": ["Sites are numbered by element in the order of the structure's list, and are given only where an element's atoms differ by 0.05 e or more.", "A Bader charge is not an oxidation state: in a salt it's usually smaller, and in an alloy it also counts how the atoms share the space.", "Our own script averages the atoms' charges, and gives any maximum of the density on a bond between two like atoms of a non-metal or metalloid to those atoms.", "Electrons between the atoms, as in an electride, count as an atom's unless the density has a maximum there."], "values": {"mean_charges_e": {"Li": 0.82, "Sr": 1.2, "Ag": -1.7}, "charges_of_unlike_sites_e": {"Sr1": 1.22, "Sr2": 1.27, "Sr3": 1.23, "Sr4": 1.09, "Ag1": -2.5, "Ag2": -1.31, "Ag3": -1.29}, "mean_basin_volumes_Å3": {"Li": 4.6, "Sr": 25.9, "Ag": 47.8}, "electrons_outside_the_atoms_per_formula_unit": 0.52}, "structure": {"cell": {"a": 4.545, "b": 4.758, "c": 12.17}, "sites": [["Li", "1a", 0, 0, 0], ["Sr", "1a", 0, 0, 0.3144], ["Sr", "1b", 0, 0.5, 0.5858], ["Sr", "1c", 0.5, 0, 0.7957], ["Sr", "1d", 0.5, 0.5, 0.0901], ["Ag", "1b", 0, 0.5, 0.879], ["Ag", "1c", 0.5, 0, 0.5153], ["Ag", "1d", 0.5, 0.5, 0.3815]], "relaxed_in": "r²SCAN", "starting_structure": "a calculated one from the Alexandria database"}, "ground_state": {"method": "r²SCAN", "program": "our DFT code", "energy_above_hull_meV_per_atom": 9, "magnetic_order": "none"}, "notes_on_the_results": {"notes": ["The density has maxima away from the nuclei, whose 0.52 electrons per formula unit belong to no atom.", "The basins leave out 4% of the cell, where the density is under 0.001 electrons per bohr³ or belongs to no atom."]}, "run_times": {"this_property": ["Our DFT code, r²SCAN single point with Bader charges (8 atoms, 336 k-points): 60 s on 4 vCPUs (Intel Xeon)."]}}